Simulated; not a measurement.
{"formula": "Ce2O3", "space_group": "P-3m1", "property": "band gap", "method": {"name": "HSE06, without phonons or spin–orbit coupling", "program": "dft", "known_error": "We have no test on such magnets, and in our tests on 44 magnetic insulators of 3d metals HSE06 missed the measured gap by 0.7 eV on average."}, "notes": ["The remaining notes are on the crystal's structure and ground state.", "A real form can lie above another if it is made at high pressure or temperature. DFT can also misrank two forms, as r²SCAN puts rutile above anatase, and hcp Co above bcc.", "r²SCAN+U can choose the wrong magnetic order, or give one to a crystal that really has none."], "caution": "The crystal's structure or ground state is in some doubt; see the notes after the results.", "values": {"band_gap_eV": 2.95, "gap_type": "indirect", "valence_top_at": "Γ", "conduction_bottom_at": "K", "least_direct_gap_eV": 2.99, "least_direct_gap_at": "K", "sizes_of_the_largest_moments_within_atomic_spheres_μB": {"Ce": 0.93}}, "measured": ["The measured optical gap is 2.4 eV, at an unstated temperature, on a single crystal, taken here to be of the form with space group P-3m1 (quoted by Boust et al., arXiv:2110.00400, 2021).", "A measured optical gap includes the effect of vibrations, which usually narrow it, by as much as 1 eV in the widest gaps. The exciton's binding lowers it too, and only some calculations include that. It can lie above a calculated one where the gap is indirect or forbidden, or where it is read from a Tauc plot, which depends on the kind of transition that is assumed.", "Measured: band gap 2.4 eV (optical measurement).", "Measured: band gap 2.4 eV."], "structure": {"cell": {"a": 3.877, "c": 6.091}, "sites": [["Ce", "2d", "1/3", "2/3", 0.2458], ["O", "1a", 0, 0, 0], ["O", "2d", "1/3", "2/3", 0.6457]], "relaxed_in": "r²SCAN+U (U = 1 eV on Ce)", "starting_structure": "a calculated one from the Materials Project"}, "ground_state": {"method": "r²SCAN+U", "program": "dft", "energy_above_hull_meV_per_atom": 24, "band_gap_eV": 1.33, "magnetic_order": "antiferromagnetic"}, "notes_on_the_results": {"notes": ["The remaining notes are on the crystal's structure and ground state.", "The crystal lies 24 meV per atom above another structure of this formula, one from the Materials Project in space group Ia-3."]}, "run_times": {"this_property": ["HSE06 single point with band energies (5 atoms, 108 k-points, bands at 2 k-points, spin-polarised): 29 s on 16 vCPUs (AMD EPYC)."]}}